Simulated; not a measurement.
{"material": "amorphous Y₀.₇Sr₀.₃O₁.₃₅ on 4H-SiC", "family": "amorphous insulators on GaN and silicon carbide", "design": {"channel": "4H-SiC", "host": "Y", "guest": "Sr", "share": 0.3, "nitrogen": 0}, "what": "one periodic stack of amorphous Y₀.₇Sr₀.₃O₁.₃₅ and 4H-SiC(0001), with two interfaces", "formula": "Sr12Y28C120H24O66Si120", "method": "Quenched from the melt with the learned potential PET-MAD, and partly relaxed in r²SCAN with the channel's inner planes held. The barriers use this stack's line-up, HSE06 edges for the channel, and dielectric-dependent PBE0 edges for the vibrating glass. The channel is two mirrored halves, whose backs are capped with hydrogen and face each other across a gap.", "check_against_measurements": {"summary": "Barriers for holes were compared with 18 photoemission values from three groups, mostly of simple oxides on GaN. A change of insulator within one group's values was 0.63 eV off, against 1.03 eV for predicting no change, but among the metal oxides alone it was hardly better than predicting no change. Barriers for electrons failed the same check (1.6 eV off, no better than no change), and oxynitrides, the interface's own dipole and the other properties are unchecked.", "properties": {"barrier for holes": {"bar": "missed, with an error in a change of 0.63 eV, where 0.5 was allowed and predicting no change gives 1.03", "least_change_taken_as_resolved": "0.65 eV"}}, "failed": {"barrier for electrons": "an error in a change of 1.63 eV, against a bar of 0.50 and 1.60 for predicting no change"}}, "known_limit": "Against 12 measured cases on GaN and SiC, ten of this method's conduction edges were within about 0.8 eV, as often high as low. MgO's was about 3 eV too low, and that of an oxide of Al and Ti 1.5 eV too high. So a change in the barrier for electrons between insulators was no better than predicting none.", "caveats": ["By our own rule, a cell is partly crystallised if its cations' strongest Bragg peak is over half a perfect crystal's. Glassy ones have 0.15 to 0.4 of it, and some lie between.", "The hybrid's gaps of these glasses can miss those of real films by about 2 eV either way. Silica's is 9.9 eV against a measured 8.9 (Afanas'ev and Stesmans, 2000), and MgO's barriers on GaN are 2.3 eV for holes and 0.1 for electrons, against a measured 1.2 and 2.8 (Supardan and colleagues, 2019)."], "quench_ps": 13.8, "partly_crystallised": false, "strongest_bragg_peak_of_the_cations": 0.372, "barriers_ev": {"electrons": -0.162, "holes": 2.389}, "r2scan_gap_at_one_k_point_ev": 1.581, "largest_force_left_ev_angstrom": 0.13, "structure_from_learned_potential": {"lattice_angstrom": [[9.228, 5.328, 0.0], [-9.228, 5.328, 0.0], [0.0, 0.0, 47.879]], "sites_fractional": [["Si", 0.9999, 0.503, 0.5726], ["Si", 0.1688, 0.8384, 0.5727], ["Si", 0.9942, 0.0019, 0.5717], ["Si", 0.1695, 0.3359, 0.5714], ["Si", 0.3324, 0.6698, 0.5753], ["Si", 0.3351, 0.1708, 0.571], ["Si", 0.5049, 0.5062, 0.5725], ["Si", 0.666, 0.8361, 0.5724], ["Si", 0.5045, 0.0033, 0.5724], ["Si", 0.6688, 0.3365, 0.5725], ["Si", 0.834, 0.6682, 0.5737], ["Si", 0.8351, 0.1705, 0.5722], ["C", 0.1674, 0.6701, 0.5603], ["C", 0.336, 0.0031, 0.5595], ["C", 0.1662, 0.1674, 0.5588], ["C", 0.336, 0.505, 0.5601], ["C", 0.4983, 0.8334, 0.5599], ["C", 0.5024, 0.3375, 0.5592], ["C", 0.6704, 0.6713, 0.5595], ["C", 0.8301, 0.0026, 0.5586], ["C", 0.6689, 0.1706, 0.5591], ["C", 0.834, 0.503, 0.5595], ["C", 0.0, 0.8351, 0.5601], ["C", 0.0021, 0.3369, 0.5593], ["Si", 0.167, 0.6673, 0.5204], ["Si", 0.3337, 0.0002, 0.5198], ["Si", 0.1664, 0.1667, 0.5195], ["Si", 0.334, 0.5016, 0.5202], ["Si", 0.4992, 0.8328, 0.5202], ["Si", 0.5006, 0.3342, 0.5198], ["Si", 0.6675, 0.6675, 0.52], ["Si", 0.8324, 0.0003, 0.5196], ["Si", 0.667, 0.1673, 0.5198], ["Si", 0.8334, 0.5007, 0.52], ["Si", 0.9997, 0.8331, 0.5202], ["Si", 0.0002, 0.334, 0.5198], ["C", 0.1667, 0.5, 0.5067], ["C", 0.3333, 0.8333, 0.5067], ["C", 0.1667, 1.0, 0.5067], ["C", 0.3333, 0.3333, 0.5067], ["C", 0.5, 0.6667, 0.5067], ["C", 0.5, 0.1667, 0.5067], ["C", 0.6667, 0.5, 0.5067], ["C", 0.8333, 0.8333, 0.5067], ["C", 0.6667, 1.0, 0.5067], ["C", 0.8333, 0.3333, 0.5067], ["C", 0.0, 0.6667, 0.5067], ["C", 0.0, 0.1667, 0.5067], ["Si", 0.1667, 0.5, 0.4672], ["Si", 0.3333, 0.8333, 0.4672], ["Si", 0.1667, 1.0, 0.4672], ["Si", 0.3333, 0.3333, 0.4672], ["Si", 0.5, 0.6667, 0.4672], ["Si", 0.5, 0.1667, 0.4672], ["Si", 0.6667, 0.5, 0.4672], ["Si", 0.8333, 0.8333, 0.4672], ["Si", 0.6667, 1.0, 0.4672], ["Si", 0.8333, 0.3333, 0.4672], ["Si", 0.0, 0.6667, 0.4672], ["Si", 0.0, 0.1667, 0.4672], ["C", 0.1667, 0.6667, 0.454], ["C", 0.3333, 0.0, 0.454], ["C", 0.1667, 0.1667, 0.454], ["C", 0.3333, 0.5, 0.454], ["C", 0.5, 0.8333, 0.454], ["C", 0.5, 0.3333, 0.454], ["C", 0.6667, 0.6667, 0.454], ["C", 0.8333, 0.0, 0.454], ["C", 0.6667, 0.1667, 0.454], ["C", 0.8333, 0.5, 0.454], ["C", 0.0, 0.8333, 0.454], ["C", 0.0, 0.3333, 0.454], ["Si", 0.1667, 0.6667, 0.4146], ["Si", 0.3333, 0.0, 0.4146], ["Si", 0.1667, 0.1667, 0.4146], ["Si", 0.3333, 0.5, 0.4146], ["Si", 0.5, 0.8333, 0.4146], ["Si", 0.5, 0.3333, 0.4146], ["Si", 0.6667, 0.6667, 0.4146], ["Si", 0.8333, 0.0, 0.4146], ["Si", 0.6667, 0.1667, 0.4146], ["Si", 0.8333, 0.5, 0.4146], ["Si", 0.0, 0.8333, 0.4146], ["Si", 0.0, 0.3333, 0.4146], ["C", 1.0, 0.5, 0.4016], ["C", 0.1667, 0.8333, 0.4016], ["C", 0.0, 0.0, 0.4016], ["C", 0.1667, 0.3333, 0.4016], ["C", 0.3333, 0.6667, 0.4016], ["C", 0.3333, 0.1667, 0.4016], ["C", 0.5, 0.5, 0.4016], ["C", 0.6667, 0.8333, 0.4016], ["C", 0.5, 1.0, 0.4016], ["C", 0.6667, 0.3333, 0.4016], ["C", 0.8333, 0.6667, 0.4016], ["C", 0.8333, 0.1667, 0.4016], ["Si", 1.0, 0.5, 0.362], ["Si", 0.1667, 0.8333, 0.362], ["Si", 0.0, 0.0, 0.362], ["Si", 0.1667, 0.3333, 0.362], ["Si", 0.3333, 0.6667, 0.362], ["Si", 0.3333, 0.1667, 0.362], ["Si", 0.5, 0.5, 0.362], ["Si", 0.6667, 0.8333, 0.362], ["Si", 0.5, 1.0, 0.362], ["Si", 0.6667, 0.3333, 0.362], ["Si", 0.8333, 0.6667, 0.362], ["Si", 0.8333, 0.1667, 0.362], ["C", 0.1667, 0.6667, 0.3488], ["C", 0.3333, 0.0, 0.3488], ["C", 0.1667, 0.1667, 0.3488], ["C", 0.3333, 0.5, 0.3488], ["C", 0.5, 0.8333, 0.3488], ["C", 0.5, 0.3333, 0.3488], ["C", 0.6667, 0.6667, 0.3488], ["C", 0.8333, 0.0, 0.3488], ["C", 0.6667, 0.1667, 0.3488], ["C", 0.8333, 0.5, 0.3488], ["C", 0.0, 0.8333, 0.3488], ["C", 0.0, 0.3333, 0.3488], ["H", 0.1667, 0.6667, 0.3265], ["H", 0.3333, 0.0, 0.3265], ["H", 0.1667, 0.1667, 0.3265], ["H", 0.3333, 0.5, 0.3265], ["H", 0.5, 0.8333, 0.3265], ["H", 0.5, 0.3333, 0.3265], ["H", 0.6667, 0.6667, 0.3265], ["H", 0.8333, 0.0, 0.3265], ["H", 0.6667, 0.1667, 0.3265], ["H", 0.8333, 0.5, 0.3265], ["H", 0.0, 0.8333, 0.3265], ["H", 0.0, 0.3333, 0.3265], ["Si", 0.0047, 0.5039, 0.999], ["Si", 0.167, 0.8365, 0.9991], ["Si", 0.0037, 0.0046, 0.9988], ["Si", 0.1778, 0.3375, 0.9995], ["Si", 0.3378, 0.6722, 0.9997], ["Si", 0.3318, 0.166, 0.9995], ["Si", 0.5036, 0.5023, 0.0092], ["Si", 0.6698, 0.8408, 0.9977], ["Si", 0.5013, 0.0049, 1.0], ["Si", 0.671, 0.3367, 0.9979], ["Si", 0.8357, 0.6698, 0.9978], ["Si", 0.8404, 0.1719, 0.0001], ["C", 0.1705, 0.6704, 0.0128], ["C", 0.3343, 0.0022, 0.0133], ["C", 0.1692, 0.1689, 0.0132], ["C", 0.338, 0.5061, 0.0142], ["C", 0.504, 0.8379, 0.0125], ["C", 0.5025, 0.3336, 0.013], ["C", 0.6703, 0.6728, 0.0122], ["C", 0.8351, 0.0017, 0.0128], ["C", 0.6703, 0.1713, 0.0126], ["C", 0.8348, 0.5031, 0.0119], ["C", 0.9997, 0.8349, 0.0124], ["C", 0.0083, 0.3381, 0.0127], ["Si", 0.1672, 0.6676, 0.0521], ["Si", 0.3328, 0.9998, 0.0524], ["Si", 0.1662, 0.1662, 0.0523], ["Si", 0.3328, 0.5009, 0.0537], ["Si", 0.501, 0.8347, 0.0522], ["Si", 0.5004, 0.3321, 0.0532], ["Si", 0.6685, 0.6692, 0.053], ["Si", 0.8334, 0.0003, 0.0521], ["Si", 0.6676, 0.1678, 0.0521], ["Si", 0.834, 0.5006, 0.0517], ["Si", 0.0001, 0.8334, 0.0519], ["Si", 0.0013, 0.3339, 0.0521], ["C", 0.1667, 0.5, 0.0656], ["C", 0.3333, 0.8333, 0.0656], ["C", 0.1667, 1.0, 0.0656], ["C", 0.3333, 0.3333, 0.0656], ["C", 0.5, 0.6667, 0.0656], ["C", 0.5, 0.1667, 0.0656], ["C", 0.6667, 0.5, 0.0656], ["C", 0.8333, 0.8333, 0.0656], ["C", 0.6667, 1.0, 0.0656], ["C", 0.8333, 0.3333, 0.0656], ["C", 0.0, 0.6667, 0.0656], ["C", 0.0, 0.1667, 0.0656], ["Si", 0.1667, 0.5, 0.1052], ["Si", 0.3333, 0.8333, 0.1052], ["Si", 0.1667, 1.0, 0.1052], ["Si", 0.3333, 0.3333, 0.1052], ["Si", 0.5, 0.6667, 0.1052], ["Si", 0.5, 0.1667, 0.1052], ["Si", 0.6667, 0.5, 0.1052], ["Si", 0.8333, 0.8333, 0.1052], ["Si", 0.6667, 1.0, 0.1052], ["Si", 0.8333, 0.3333, 0.1052], ["Si", 0.0, 0.6667, 0.1052], ["Si", 0.0, 0.1667, 0.1052], ["C", 0.1667, 0.6667, 0.1183], ["C", 0.3333, 0.0, 0.1183], ["C", 0.1667, 0.1667, 0.1183], ["C", 0.3333, 0.5, 0.1183], ["C", 0.5, 0.8333, 0.1183], ["C", 0.5, 0.3333, 0.1183], ["C", 0.6667, 0.6667, 0.1183], ["C", 0.8333, 0.0, 0.1183], ["C", 0.6667, 0.1667, 0.1183], ["C", 0.8333, 0.5, 0.1183], ["C", 0.0, 0.8333, 0.1183], ["C", 0.0, 0.3333, 0.1183], ["Si", 0.1667, 0.6667, 0.1578], ["Si", 0.3333, 0.0, 0.1578], ["Si", 0.1667, 0.1667, 0.1578], ["Si", 0.3333, 0.5, 0.1578], ["Si", 0.5, 0.8333, 0.1578], ["Si", 0.5, 0.3333, 0.1578], ["Si", 0.6667, 0.6667, 0.1578], ["Si", 0.8333, 0.0, 0.1578], ["Si", 0.6667, 0.1667, 0.1578], ["Si", 0.8333, 0.5, 0.1578], ["Si", 0.0, 0.8333, 0.1578], ["Si", 0.0, 0.3333, 0.1578], ["C", 1.0, 0.5, 0.1708], ["C", 0.1667, 0.8333, 0.1708], ["C", 0.0, 0.0, 0.1708], ["C", 0.1667, 0.3333, 0.1708], ["C", 0.3333, 0.6667, 0.1708], ["C", 0.3333, 0.1667, 0.1708], ["C", 0.5, 0.5, 0.1708], ["C", 0.6667, 0.8333, 0.1708], ["C", 0.5, 1.0, 0.1708], ["C", 0.6667, 0.3333, 0.1708], ["C", 0.8333, 0.6667, 0.1708], ["C", 0.8333, 0.1667, 0.1708], ["Si", 1.0, 0.5, 0.2104], ["Si", 0.1667, 0.8333, 0.2104], ["Si", 0.0, 0.0, 0.2104], ["Si", 0.1667, 0.3333, 0.2104], ["Si", 0.3333, 0.6667, 0.2104], ["Si", 0.3333, 0.1667, 0.2104], ["Si", 0.5, 0.5, 0.2104], ["Si", 0.6667, 0.8333, 0.2104], ["Si", 0.5, 1.0, 0.2104], ["Si", 0.6667, 0.3333, 0.2104], ["Si", 0.8333, 0.6667, 0.2104], ["Si", 0.8333, 0.1667, 0.2104], ["C", 0.1667, 0.6667, 0.2235], ["C", 0.3333, 0.0, 0.2235], ["C", 0.1667, 0.1667, 0.2235], ["C", 0.3333, 0.5, 0.2235], ["C", 0.5, 0.8333, 0.2235], ["C", 0.5, 0.3333, 0.2235], ["C", 0.6667, 0.6667, 0.2235], ["C", 0.8333, 0.0, 0.2235], ["C", 0.6667, 0.1667, 0.2235], ["C", 0.8333, 0.5, 0.2235], ["C", 0.0, 0.8333, 0.2235], ["C", 0.0, 0.3333, 0.2235], ["H", 0.1667, 0.6667, 0.2459], ["H", 0.3333, 0.0, 0.2459], ["H", 0.1667, 0.1667, 0.2459], ["H", 0.3333, 0.5, 0.2459], ["H", 0.5, 0.8333, 0.2459], ["H", 0.5, 0.3333, 0.2459], ["H", 0.6667, 0.6667, 0.2459], ["H", 0.8333, 0.0, 0.2459], ["H", 0.6667, 0.1667, 0.2459], ["H", 0.8333, 0.5, 0.2459], ["H", 0.0, 0.8333, 0.2459], ["H", 0.0, 0.3333, 0.2459], ["Sr", 0.3432, 0.4284, 0.7551], ["Y", 0.9371, 0.8205, 0.6946], ["O", 0.4768, 0.1253, 0.815], ["O", 0.1756, 0.8533, 0.6076], ["O", 0.7177, 0.792, 0.8484], ["Sr", 0.6276, 0.1297, 0.7007], ["O", 0.1337, 0.6164, 0.9115], ["O", 0.1665, 0.8386, 0.9654], ["O", 0.1362, 0.3288, 0.8811], ["Y", 0.0197, 0.344, 0.6344], ["O", 0.305, 0.7126, 0.8402], ["O", 0.6747, 0.8361, 0.7922], ["O", 0.8372, 0.2031, 0.6643], ["Y", 0.3832, 0.3935, 0.8767], ["Y", 0.8306, 0.4943, 0.6382], ["O", 0.8281, 0.6586, 0.6086], ["O", 0.0729, 0.048, 0.7106], ["O", 0.4111, 0.5945, 0.8923], ["O", 0.4835, 0.9686, 0.6605], ["Y", 0.4835, 0.1855, 0.9358], ["O", 0.5389, 0.4183, 0.843], ["O", 0.6641, 0.8367, 0.6068], ["O", 0.6707, 0.3379, 0.607], ["Y", 0.9669, 0.1662, 0.6955], ["O", 0.7781, 0.053, 0.7271], ["O", 0.8476, 0.1754, 0.9664], ["O", 0.0061, 0.5061, 0.9656], ["O", 0.9924, 0.4994, 0.6069], ["Y", 0.9046, 0.7812, 0.8582], ["Sr", 0.8929, 0.2854, 0.7612], ["Y", 0.8394, 0.0034, 0.8197], ["Y", 0.2898, 0.7932, 0.9376], ["O", 0.8976, 0.7425, 0.9017], ["Y", 0.8649, 0.8619, 0.9352], ["O", 0.1356, 0.8845, 0.6652], ["Y", 0.9782, 0.5234, 0.7084], ["O", 0.5091, 0.6088, 0.7203], ["O", 0.5165, 0.515, 0.6065], ["Sr", 0.3007, 0.5329, 0.6909], ["O", 0.7967, 0.2623, 0.9114], ["Sr", 0.5593, 0.8495, 0.8761], ["O", 0.7488, 0.3581, 0.7891], ["Sr", 0.4486, 0.5313, 0.9429], ["O", 0.7541, 0.4249, 0.7262], ["O", 0.846, 0.6469, 0.8161], ["Sr", 0.0223, 0.0109, 0.7599], ["O", 0.0667, 0.3784, 0.7188], ["Sr", 0.0466, 0.3505, 0.9372], ["O", 0.0267, 0.5734, 0.7605], ["Y", 0.185, 0.5563, 0.8735], ["Y", 0.2422, 0.804, 0.7495], ["O", 0.1737, 0.3336, 0.6057], ["O", 0.2665, 0.1866, 0.7781], ["O", 0.3995, 0.0202, 0.7297], ["O", 0.0053, 0.0089, 0.9652], ["Sr", 0.8674, 0.5287, 0.9288], ["Y", 0.8108, 0.5728, 0.7643], ["Y", 0.2848, 0.0827, 0.6996], ["Y", 0.6276, 0.6169, 0.8157], ["O", 0.518, 0.0103, 0.6064], ["O", 0.7275, 0.1025, 0.8427], ["Sr", 0.4627, 0.886, 0.8064], ["Y", 0.7004, 0.0076, 0.6373], ["O", 0.7918, 0.9842, 0.9053], ["O", 0.8101, 0.9047, 0.6636], ["Y", 0.6794, 0.304, 0.8304], ["O", 0.036, 0.9857, 0.8365], ["O", 0.3325, 0.1773, 0.6578], ["O", 0.2194, 0.36, 0.9668], ["Y", 0.8908, 0.2241, 0.8758], ["O", 0.6592, 0.3346, 0.9638], ["O", 0.8403, 0.1751, 0.6066], ["O", 0.9478, 0.4318, 0.8526], ["O", 0.3365, 0.1757, 0.6057], ["O", 0.0715, 0.5542, 0.6626], ["O", 0.3405, 0.1717, 0.9661], ["Y", 0.6822, 0.6941, 0.6378], ["O", 0.1561, 0.3108, 0.6638], ["Y", 0.3471, 0.3655, 0.6352], ["O", 0.4701, 0.9731, 0.9126], ["Y", 0.5077, 0.1678, 0.6353], ["O", 0.7999, 0.6246, 0.6704], ["O", 0.3485, 0.6701, 0.9656], ["Y", 0.249, 0.0642, 0.8134], ["O", 0.3217, 0.6743, 0.6096], ["O", 0.4091, 0.7556, 0.7602], ["O", 0.9591, 0.1507, 0.788], ["O", 0.5823, 0.5144, 0.7748], ["Sr", 0.5046, 0.2347, 0.763], ["Y", 0.1375, 0.0127, 0.6315], ["O", 0.207, 0.8708, 0.7908], ["Y", 0.2505, 0.7727, 0.6418], ["O", 0.6728, 0.842, 0.963], ["Y", 0.6334, 0.8031, 0.7456], ["O", 0.9778, 0.0006, 0.6052], ["O", 0.4924, 0.538, 0.663], ["O", 0.4986, 0.0062, 0.9659], ["O", 0.8183, 0.6719, 0.9639], ["O", 0.4637, 0.3474, 0.912], ["Sr", 0.0651, 0.613, 0.8115], ["O", 0.0885, 0.752, 0.7145], ["Y", 0.6856, 0.0491, 0.936], ["Y", 0.596, 0.4724, 0.6981], ["O", 0.831, 0.7663, 0.7385], ["O", 0.6478, 0.3292, 0.6661], ["O", 0.408, 0.2983, 0.7187]]}, "structure_after_r2scan": {"lattice_angstrom": [[9.228, 5.328, 0.0], [-9.228, 5.328, 0.0], [0.0, 0.0, 47.879]], "sites_fractional": [["Si", 0.9969, 0.4977, 0.5734], ["Si", 0.1661, 0.8333, 0.573], ["Si", 0.9924, 1.0, 0.5719], ["Si", 0.166, 0.333, 0.5714], ["Si", 0.3303, 0.6654, 0.5747], ["Si", 0.3295, 0.164, 0.5709], ["Si", 0.4991, 0.499, 0.5724], ["Si", 0.6629, 0.8292, 0.572], ["Si", 0.5023, 0.9977, 0.5715], ["Si", 0.6624, 0.3294, 0.5719], ["Si", 0.8296, 0.6628, 0.574], ["Si", 0.8301, 0.1648, 0.572], ["C", 0.1639, 0.6652, 0.5605], ["C", 0.333, 0.998, 0.5594], ["C", 0.1632, 0.1648, 0.5587], ["C", 0.3328, 0.5009, 0.5598], ["C", 0.4965, 0.8288, 0.5594], ["C", 0.4972, 0.3316, 0.5591], ["C", 0.6663, 0.6647, 0.5595], ["C", 0.8273, 0.9978, 0.5587], ["C", 0.6657, 0.1662, 0.5586], ["C", 0.8308, 0.498, 0.5601], ["C", 0.9973, 0.8317, 0.5607], ["C", 0.9983, 0.3325, 0.5596], ["Si", 0.1662, 0.6663, 0.5205], ["Si", 0.3332, 0.9993, 0.5198], ["Si", 0.166, 0.1663, 0.5196], ["Si", 0.3335, 0.5008, 0.5202], ["Si", 0.499, 0.8319, 0.52], ["Si", 0.4995, 0.3331, 0.5197], ["Si", 0.6668, 0.6663, 0.52], ["Si", 0.8319, 0.9995, 0.5196], ["Si", 0.6667, 0.1666, 0.5196], ["Si", 0.833, 0.4998, 0.5202], ["Si", 0.9992, 0.8325, 0.5204], ["Si", 0.9995, 0.3333, 0.5199], ["C", 0.1667, 0.5, 0.5067], ["C", 0.3333, 0.8333, 0.5067], ["C", 0.1667, 1.0, 0.5067], ["C", 0.3333, 0.3333, 0.5067], ["C", 0.5, 0.6667, 0.5067], ["C", 0.5, 0.1667, 0.5067], ["C", 0.6667, 0.5, 0.5067], ["C", 0.8333, 0.8333, 0.5067], ["C", 0.6667, 1.0, 0.5067], ["C", 0.8333, 0.3333, 0.5067], ["C", 0.0, 0.6667, 0.5067], ["C", 0.0, 0.1667, 0.5067], ["Si", 0.1667, 0.5, 0.4672], ["Si", 0.3333, 0.8333, 0.4672], ["Si", 0.1667, 1.0, 0.4672], ["Si", 0.3333, 0.3333, 0.4672], ["Si", 0.5, 0.6667, 0.4672], ["Si", 0.5, 0.1667, 0.4672], ["Si", 0.6667, 0.5, 0.4672], ["Si", 0.8333, 0.8333, 0.4672], ["Si", 0.6667, 1.0, 0.4672], ["Si", 0.8333, 0.3333, 0.4672], ["Si", 0.0, 0.6667, 0.4672], ["Si", 0.0, 0.1667, 0.4672], ["C", 0.1667, 0.6667, 0.454], ["C", 0.3333, 0.0, 0.454], ["C", 0.1667, 0.1667, 0.454], ["C", 0.3333, 0.5, 0.454], ["C", 0.5, 0.8333, 0.454], ["C", 0.5, 0.3333, 0.454], ["C", 0.6667, 0.6667, 0.454], ["C", 0.8333, 0.0, 0.454], ["C", 0.6667, 0.1667, 0.454], ["C", 0.8333, 0.5, 0.454], ["C", 0.0, 0.8333, 0.454], ["C", 0.0, 0.3333, 0.454], ["Si", 0.1667, 0.6667, 0.4146], ["Si", 0.3333, 0.0, 0.4146], ["Si", 0.1667, 0.1667, 0.4146], ["Si", 0.3333, 0.5, 0.4146], ["Si", 0.5, 0.8333, 0.4146], ["Si", 0.5, 0.3333, 0.4146], ["Si", 0.6667, 0.6667, 0.4146], ["Si", 0.8333, 0.0, 0.4146], ["Si", 0.6667, 0.1667, 0.4146], ["Si", 0.8333, 0.5, 0.4146], ["Si", 0.0, 0.8333, 0.4146], ["Si", 0.0, 0.3333, 0.4146], ["C", 1.0, 0.5, 0.4016], ["C", 0.1667, 0.8333, 0.4016], ["C", 0.0, 0.0, 0.4016], ["C", 0.1667, 0.3333, 0.4016], ["C", 0.3333, 0.6667, 0.4016], ["C", 0.3333, 0.1667, 0.4016], ["C", 0.5, 0.5, 0.4016], ["C", 0.6667, 0.8333, 0.4016], ["C", 0.5, 1.0, 0.4016], ["C", 0.6667, 0.3333, 0.4016], ["C", 0.8333, 0.6667, 0.4016], ["C", 0.8333, 0.1667, 0.4016], ["Si", 1.0, 0.5, 0.362], ["Si", 0.1667, 0.8333, 0.362], ["Si", 0.0, 0.0, 0.362], ["Si", 0.1667, 0.3333, 0.362], ["Si", 0.3333, 0.6667, 0.362], ["Si", 0.3333, 0.1667, 0.362], ["Si", 0.5, 0.5, 0.362], ["Si", 0.6667, 0.8333, 0.362], ["Si", 0.5, 1.0, 0.362], ["Si", 0.6667, 0.3333, 0.362], ["Si", 0.8333, 0.6667, 0.362], ["Si", 0.8333, 0.1667, 0.362], ["C", 0.1667, 0.6667, 0.3488], ["C", 0.3333, 0.0, 0.3488], ["C", 0.1667, 0.1667, 0.3488], ["C", 0.3333, 0.5, 0.3488], ["C", 0.5, 0.8333, 0.3488], ["C", 0.5, 0.3333, 0.3488], ["C", 0.6667, 0.6667, 0.3488], ["C", 0.8333, 0.0, 0.3488], ["C", 0.6667, 0.1667, 0.3488], ["C", 0.8333, 0.5, 0.3488], ["C", 0.0, 0.8333, 0.3488], ["C", 0.0, 0.3333, 0.3488], ["H", 0.1667, 0.6667, 0.3265], ["H", 0.3333, 0.0, 0.3265], ["H", 0.1667, 0.1667, 0.3265], ["H", 0.3333, 0.5, 0.3265], ["H", 0.5, 0.8333, 0.3265], ["H", 0.5, 0.3333, 0.3265], ["H", 0.6667, 0.6667, 0.3265], ["H", 0.8333, 0.0, 0.3265], ["H", 0.6667, 0.1667, 0.3265], ["H", 0.8333, 0.5, 0.3265], ["H", 0.0, 0.8333, 0.3265], ["H", 0.0, 0.3333, 0.3265], ["Si", 0.0046, 0.5007, 0.9984], ["Si", 0.1667, 0.8343, 0.9984], ["Si", 0.0016, 0.0017, 0.9985], ["Si", 0.1699, 0.3312, 0.9999], ["Si", 0.3382, 0.6677, 0.9995], ["Si", 0.3322, 0.1671, 0.9995], ["Si", 0.5027, 0.5001, 0.0098], ["Si", 0.6693, 0.8344, 0.9989], ["Si", 0.4986, 0.0018, 0.0005], ["Si", 0.669, 0.3344, 0.9988], ["Si", 0.8351, 0.6649, 0.9984], ["Si", 0.8311, 0.1636, 0.9999], ["C", 0.1704, 0.6677, 0.0122], ["C", 0.3319, 0.0007, 0.0129], ["C", 0.1673, 0.1657, 0.0131], ["C", 0.3349, 0.5005, 0.0139], ["C", 0.503, 0.8348, 0.0125], ["C", 0.502, 0.3325, 0.0136], ["C", 0.6699, 0.6684, 0.0129], ["C", 0.834, 0.9987, 0.0129], ["C", 0.6667, 0.1683, 0.0131], ["C", 0.8358, 0.5, 0.0119], ["C", 0.9995, 0.8328, 0.012], ["C", 0.0016, 0.3323, 0.0122], ["Si", 0.1673, 0.6674, 0.0518], ["Si", 0.332, 0.9995, 0.0521], ["Si", 0.1657, 0.1652, 0.0523], ["Si", 0.3324, 0.5, 0.0537], ["Si", 0.5007, 0.8343, 0.0521], ["Si", 0.5002, 0.3319, 0.0535], ["Si", 0.6684, 0.6683, 0.0534], ["Si", 0.8333, 0.9999, 0.0521], ["Si", 0.6671, 0.1673, 0.0523], ["Si", 0.8345, 0.4999, 0.0518], ["Si", 0.0003, 0.8331, 0.0517], ["Si", 0.9998, 0.3326, 0.0519], ["C", 0.1667, 0.5, 0.0656], ["C", 0.3333, 0.8333, 0.0656], ["C", 0.1667, 1.0, 0.0656], ["C", 0.3333, 0.3333, 0.0656], ["C", 0.5, 0.6667, 0.0656], ["C", 0.5, 0.1667, 0.0656], ["C", 0.6667, 0.5, 0.0656], ["C", 0.8333, 0.8333, 0.0656], ["C", 0.6667, 1.0, 0.0656], ["C", 0.8333, 0.3333, 0.0656], ["C", 0.0, 0.6667, 0.0656], ["C", 0.0, 0.1667, 0.0656], ["Si", 0.1667, 0.5, 0.1052], ["Si", 0.3333, 0.8333, 0.1052], ["Si", 0.1667, 1.0, 0.1052], ["Si", 0.3333, 0.3333, 0.1052], ["Si", 0.5, 0.6667, 0.1052], ["Si", 0.5, 0.1667, 0.1052], ["Si", 0.6667, 0.5, 0.1052], ["Si", 0.8333, 0.8333, 0.1052], ["Si", 0.6667, 1.0, 0.1052], ["Si", 0.8333, 0.3333, 0.1052], ["Si", 0.0, 0.6667, 0.1052], ["Si", 0.0, 0.1667, 0.1052], ["C", 0.1667, 0.6667, 0.1183], ["C", 0.3333, 0.0, 0.1183], ["C", 0.1667, 0.1667, 0.1183], ["C", 0.3333, 0.5, 0.1183], ["C", 0.5, 0.8333, 0.1183], ["C", 0.5, 0.3333, 0.1183], ["C", 0.6667, 0.6667, 0.1183], ["C", 0.8333, 0.0, 0.1183], ["C", 0.6667, 0.1667, 0.1183], ["C", 0.8333, 0.5, 0.1183], ["C", 0.0, 0.8333, 0.1183], ["C", 0.0, 0.3333, 0.1183], ["Si", 0.1667, 0.6667, 0.1578], ["Si", 0.3333, 0.0, 0.1578], ["Si", 0.1667, 0.1667, 0.1578], ["Si", 0.3333, 0.5, 0.1578], ["Si", 0.5, 0.8333, 0.1578], ["Si", 0.5, 0.3333, 0.1578], ["Si", 0.6667, 0.6667, 0.1578], ["Si", 0.8333, 0.0, 0.1578], ["Si", 0.6667, 0.1667, 0.1578], ["Si", 0.8333, 0.5, 0.1578], ["Si", 0.0, 0.8333, 0.1578], ["Si", 0.0, 0.3333, 0.1578], ["C", 1.0, 0.5, 0.1708], ["C", 0.1667, 0.8333, 0.1708], ["C", 0.0, 0.0, 0.1708], ["C", 0.1667, 0.3333, 0.1708], ["C", 0.3333, 0.6667, 0.1708], ["C", 0.3333, 0.1667, 0.1708], ["C", 0.5, 0.5, 0.1708], ["C", 0.6667, 0.8333, 0.1708], ["C", 0.5, 1.0, 0.1708], ["C", 0.6667, 0.3333, 0.1708], ["C", 0.8333, 0.6667, 0.1708], ["C", 0.8333, 0.1667, 0.1708], ["Si", 1.0, 0.5, 0.2104], ["Si", 0.1667, 0.8333, 0.2104], ["Si", 0.0, 0.0, 0.2104], ["Si", 0.1667, 0.3333, 0.2104], ["Si", 0.3333, 0.6667, 0.2104], ["Si", 0.3333, 0.1667, 0.2104], ["Si", 0.5, 0.5, 0.2104], ["Si", 0.6667, 0.8333, 0.2104], ["Si", 0.5, 1.0, 0.2104], ["Si", 0.6667, 0.3333, 0.2104], ["Si", 0.8333, 0.6667, 0.2104], ["Si", 0.8333, 0.1667, 0.2104], ["C", 0.1667, 0.6667, 0.2235], ["C", 0.3333, 0.0, 0.2235], ["C", 0.1667, 0.1667, 0.2235], ["C", 0.3333, 0.5, 0.2235], ["C", 0.5, 0.8333, 0.2235], ["C", 0.5, 0.3333, 0.2235], ["C", 0.6667, 0.6667, 0.2235], ["C", 0.8333, 0.0, 0.2235], ["C", 0.6667, 0.1667, 0.2235], ["C", 0.8333, 0.5, 0.2235], ["C", 0.0, 0.8333, 0.2235], ["C", 0.0, 0.3333, 0.2235], ["H", 0.1667, 0.6667, 0.2459], ["H", 0.3333, 0.0, 0.2459], ["H", 0.1667, 0.1667, 0.2459], ["H", 0.3333, 0.5, 0.2459], ["H", 0.5, 0.8333, 0.2459], ["H", 0.5, 0.3333, 0.2459], ["H", 0.6667, 0.6667, 0.2459], ["H", 0.8333, 0.0, 0.2459], ["H", 0.6667, 0.1667, 0.2459], ["H", 0.8333, 0.5, 0.2459], ["H", 0.0, 0.8333, 0.2459], ["H", 0.0, 0.3333, 0.2459], ["Sr", 0.3187, 0.3697, 0.7551], ["Y", 0.9155, 0.7683, 0.6953], ["O", 0.4431, 0.0497, 0.8139], ["O", 0.1722, 0.8432, 0.608], ["O", 0.6852, 0.7199, 0.8493], ["Sr", 0.5967, 0.0858, 0.6998], ["O", 0.0847, 0.5523, 0.9092], ["O", 0.1667, 0.8338, 0.9644], ["O", 0.0827, 0.2588, 0.8831], ["Y", 0.004, 0.3161, 0.6353], ["O", 0.2408, 0.6233, 0.8365], ["O", 0.6222, 0.7548, 0.7939], ["O", 0.815, 0.1731, 0.665], ["Y", 0.3332, 0.3213, 0.877], ["Y", 0.8105, 0.4702, 0.6365], ["O", 0.8187, 0.6487, 0.609], ["O", 0.0444, 0.9936, 0.712], ["O", 0.3605, 0.5228, 0.8905], ["O", 0.4609, 0.9381, 0.659], ["Y", 0.4905, 0.17, 0.9373], ["O", 0.4766, 0.3359, 0.8419], ["O", 0.6603, 0.8219, 0.6064], ["O", 0.6544, 0.3218, 0.6064], ["Y", 0.9265, 0.0973, 0.6935], ["O", 0.7335, 0.9928, 0.7254], ["O", 0.8179, 0.1518, 0.9662], ["O", 0.0124, 0.5031, 0.9645], ["O", 0.9894, 0.4911, 0.6082], ["Y", 0.8765, 0.7169, 0.8582], ["Sr", 0.8596, 0.21, 0.7601], ["Y", 0.7957, 0.9263, 0.8202], ["Y", 0.2386, 0.7248, 0.9374], ["O", 0.8816, 0.71, 0.9025], ["Y", 0.865, 0.8428, 0.9361], ["O", 0.1096, 0.8442, 0.666], ["Y", 0.9469, 0.4564, 0.7087], ["O", 0.4832, 0.5562, 0.7212], ["O", 0.5032, 0.4985, 0.6066], ["Sr", 0.2652, 0.4701, 0.6923], ["O", 0.7222, 0.1967, 0.9123], ["Sr", 0.5298, 0.779, 0.8785], ["O", 0.7217, 0.2882, 0.7891], ["Sr", 0.4177, 0.4702, 0.9438], ["O", 0.7204, 0.3649, 0.7251], ["O", 0.805, 0.5734, 0.8169], ["Sr", 0.0036, 0.9359, 0.7613], ["O", 0.0312, 0.3102, 0.7185], ["Sr", 0.0124, 0.3044, 0.9374], ["O", 0.9907, 0.5061, 0.7586], ["Y", 0.1364, 0.4836, 0.8722], ["Y", 0.2059, 0.7435, 0.7485], ["O", 0.1687, 0.3346, 0.6057], ["O", 0.2386, 0.1305, 0.7793], ["O", 0.3592, 0.9614, 0.7291], ["O", 0.0009, 0.0064, 0.9647], ["Sr", 0.8427, 0.4973, 0.9299], ["Y", 0.7745, 0.5068, 0.7631], ["Y", 0.2574, 0.0381, 0.6991], ["Y", 0.5879, 0.5412, 0.8166], ["O", 0.519, 0.0006, 0.6053], ["O", 0.689, 0.0291, 0.8438], ["Sr", 0.4157, 0.8054, 0.8064], ["Y", 0.6842, 0.9882, 0.6354], ["O", 0.7706, 0.9453, 0.9057], ["O", 0.7995, 0.8838, 0.6638], ["Y", 0.6456, 0.2304, 0.83], ["O", 0.0018, 0.9174, 0.8356], ["O", 0.3134, 0.1412, 0.658], ["O", 0.1954, 0.3454, 0.9666], ["Y", 0.8362, 0.1548, 0.8786], ["O", 0.6553, 0.3348, 0.9646], ["O", 0.8278, 0.1645, 0.6065], ["O", 0.8942, 0.3553, 0.8521], ["O", 0.3231, 0.1599, 0.6056], ["O", 0.0699, 0.5152, 0.6647], ["O", 0.35, 0.1889, 0.966], ["Y", 0.6594, 0.6693, 0.6379], ["O", 0.1253, 0.2497, 0.6623], ["Y", 0.3292, 0.3359, 0.634], ["O", 0.4354, 0.8764, 0.9139], ["Y", 0.489, 0.1412, 0.6343], ["O", 0.769, 0.5908, 0.669], ["O", 0.3504, 0.6561, 0.9656], ["Y", 0.2207, 0.0041, 0.8137], ["O", 0.3222, 0.6686, 0.6089], ["O", 0.3733, 0.6957, 0.7591], ["O", 0.9021, 0.0528, 0.7855], ["O", 0.5498, 0.4381, 0.7756], ["Sr", 0.4732, 0.1709, 0.7632], ["Y", 0.1158, 0.9839, 0.6331], ["O", 0.1589, 0.8104, 0.7886], ["Y", 0.2322, 0.7398, 0.6415], ["O", 0.6749, 0.8258, 0.9644], ["Y", 0.6039, 0.7509, 0.7459], ["O", 0.9798, 0.0061, 0.6054], ["O", 0.4671, 0.5024, 0.6633], ["O", 0.4938, 0.0052, 0.9666], ["O", 0.8187, 0.6606, 0.9644], ["O", 0.4424, 0.3046, 0.9109], ["Sr", 0.0114, 0.5317, 0.8099], ["O", 0.0487, 0.6862, 0.7144], ["Y", 0.6471, 0.9862, 0.938], ["Y", 0.5704, 0.4283, 0.697], ["O", 0.7974, 0.7045, 0.7392], ["O", 0.6292, 0.2997, 0.6648], ["O", 0.3857, 0.2498, 0.7186]]}, "definitions": "The barrier for holes is the channel's valence edge less the insulator's, and that for electrons is the insulator's conduction edge less the channel's. By our own rule, the glass's valence edge passes over one filled level for every 20 anions, which in oxides usually puts it 0.2 to 0.7 eV under the highest, and with nitrogen can put it further. Its conduction edge passes over up to as many empty levels that are spread over fewer than ten atoms.", "run_times": ["r²SCAN and HSE06 on the channel's crystal (8 atoms): 8 s on 16 vCPUs (Intel Xeon).", "melt, quench and vibrations of the glass with PET-MAD, 6 runs (101 atoms): 2,363 to 3,747 s each on 4 vCPUs (AMD EPYC).", "r²SCAN relaxation of the glass in the DFT code, 6 runs (101 atoms): 216 to 734 s each on 16 vCPUs (Intel Xeon).", "levels of the glass in the DFT code, once with HSE06 and twice with dielectric-dependent PBE0, 6 runs (101 atoms): 351 to 539 s each on 16 vCPUs (Intel Xeon).", "melt and quench of the insulator on the channel with PET-MAD, 10 runs (274 atoms): 1,150 to 2,114 s each on 16 vCPUs (AMD EPYC, Intel Xeon).", "r²SCAN relaxation of the stack in the DFT code, 10 runs (370 atoms): 335 to 698 s each on 16 vCPUs (Intel Xeon)."]}